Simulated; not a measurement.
{"formula": "Na2NiBr4", "space_group": "Cmmm", "property": "orbital make-up of the electronic states", "method": {"name": "r²SCAN+U+rVV10 (U = 2.4 eV on Ni), with Löwdin's projections of the states", "program": "our DFT code", "known_error": "In our tests on eleven compounds of Cr to Ni, VASP's U, which acts on other orbitals than our DFT code's, gave the d states 1 to 9 points more of the valence edge, in one made the lowest empty state another band's, and moved the d states' centre up by up to 0.4 eV and the anion's p down by up to 0.6 in the five where those were compared, while another choice of orbitals often changes a share by 10 to 60% of itself."}, "notes": ["Our DFT code projects the states on free atoms' orbitals, made orthogonal by Löwdin's method, and our own script averages over energy, so counts and shares are approximate.", "A shell's centre is the mean energy of the middle 80% of its filled states, over all its element's atoms, and its marks are the means around their 10% and 90% points. Its count includes its share of the bonds, so a formally empty shell has one too.", "Energies are from the valence-band top, and states are counted down to −12 eV, or −17 for Br 4p. A shell may have gaps between its marks, so its centre is a mean and needn't be a level. Weight in a distant band can pull a mark far out, and the centre too.", "The U lowers the filled states of the shell that it acts on and raises the empty ones, so these figures depend on its size.", "The shares of the highest filled and the lowest empty state are means over any states that are degenerate with them. Those within 0.3 eV can differ, since a flatter band nearby can outweigh that state.", "The rest of the states lies in shells that aren't named, such as most elements' outer s, or in no orbital, as between the atoms. Most metals' empty p shells aren't projected on, so their neighbours' counts and shares take in part of that weight.", "These states are calculated without spin–orbit coupling, which would split Br 4p.", "The remaining notes are on the crystal's structure and ground state.", "In our tests on five chlorides and bromides, the gap in r²SCAN with a U was up to 1.5 eV too narrow.", "r²SCAN+U+rVV10 can choose the wrong magnetic order, or give one to a crystal that really has none."], "structure": {"cell": {"a": 8.439, "b": 11.481, "c": 3.865}, "sites": [["Na", "4e", 0.25, 0.25, 0], ["Ni", "2c", 0.5, 0, 0.5], ["Br", "4g", 0.2907, 0, 0], ["Br", "4j", 0, 0.2745, 0.5]], "relaxed_in": "r²SCAN+U+rVV10 (U = 2.4 eV on Ni)", "starting_structure": "a calculated one, made by putting other elements into a structure from the Materials Project or the Crystallography Open Database and relaxing it with the learned potential PET-OMat"}, "values": {"filled_shells": {"Ni 3d": {"electrons_per_atom": 8.3, "centre_eV": -3.23, "lower_mark_eV": -4.9, "upper_mark_eV": -1.4}, "Br 4p": {"electrons_per_atom": 5.6, "centre_eV": -1.43, "lower_mark_eV": -3.2, "upper_mark_eV": -0.4}}, "shares_within_0.3_eV_of_the_valence_band_top_percent": {"Br 4p": 93, "Ni 3d": 7, "the rest": 1}, "shares_within_0.3_eV_of_the_conduction_band_bottom_percent": {"Ni 3d": 80, "Br 4p": 18, "the rest": 2}, "shares_of_the_highest_filled_state_percent": {"Br 4p": 92, "Ni 3d": 8}, "shares_of_the_lowest_empty_state_percent": {"Ni 3d": 82, "Br 4p": 14, "the rest": 3}}, "ground_state": {"method": "r²SCAN+U+rVV10", "program": "our DFT code", "energy_above_hull_meV_per_atom": 41, "magnetic_order": "antiferromagnetic"}, "run_times": {"this_property": ["Our DFT code, r²SCAN+U+rVV10 single point with density of states (14 atoms, 63 k-points, 490-point k-mesh for the density of states, spin-polarised): 38 s on 16 vCPUs (Intel Xeon)."]}}